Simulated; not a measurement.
{"formula": "Cs3RbAu4", "space_group": "Pmmm", "property": "spin–orbit splittings at the band edges", "method": {"name": "r²SCAN with spin–orbit coupling", "program": "dft", "known_error": "In our tests on 11 semiconductors with no atom heavier than tellurium, r²SCAN's split-off energies were typically 5% under the measured ones (in Carrier and Wei, arXiv:cond-mat/0403409), while its gaps are usually too narrow, and its spin splittings have had only one test against measurement (Sakano et al., arXiv:1205.3005)."}, "notes": ["The bands, and so the gap, were made self-consistent with spin–orbit coupling, with no atom moved.", "The crystal has an inversion, which with time reversal keeps every level twofold, so no band's spins are split.", "Coordinates of k are in the reciprocal axes of the conventional cell.", "The remaining notes are on the crystal's structure and ground state.", "In an intermetallic compound, boride, carbide or silicide of a transition metal, the gap in r²SCAN can be too wide as well as too narrow."], "values": {"r²SCAN_gap_without_the_coupling_eV": 0.99, "r²SCAN_gap_with_the_coupling_eV": 0.95, "valence_top_at": "zone-boundary point k = (0.5, 0, 0)", "conduction_bottom_at": "zone-boundary point k = (0, 0.5, 0)", "valence_spin_splitting_meV": 0, "valence_spin_splitting_coefficient_α_eV_Å": 0, "conduction_spin_splitting_meV": 0, "conduction_spin_splitting_coefficient_α_eV_Å": 0}, "structure": {"cell": {"a": 4.231, "b": 5.992, "c": 11.965}, "sites": [["Cs", "1a", 0, 0, 0], ["Cs", "2r", 0, 0.5, 0.2518], ["Rb", "1c", 0, 0, 0.5], ["Au", "1f", 0.5, 0.5, 0], ["Au", "1h", 0.5, 0.5, 0.5], ["Au", "2s", 0.5, 0, 0.2583]], "relaxed_in": "r²SCAN", "starting_structure": "a calculated one from the Alexandria database"}, "ground_state": {"method": "r²SCAN", "program": "dft", "energy_above_hull_meV_per_atom": 14, "magnetic_order": "none"}, "notes_on_the_results": {"notes": ["Without the coupling, neither edge is a threefold level that lies clear of the other bands, so no split-off energy is given."]}, "run_times": {"this_property": ["r²SCAN+SOC single point with band energies (8 atoms, 36 k-points, with a search for the band edges over many further k-points): 17 s on 16 vCPUs (Intel Xeon)."]}}